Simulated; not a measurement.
{"formula": "TaNb2V", "space_group": "P4/mmm", "property": "optical response and colour of a metal", "method": {"name": "r²SCAN", "program": "dft", "known_error": "In our tests on 21 metals, its reflectance near 633 nm missed the measured one by 4 percentage points in the median, but by 19 to 28 in copper, TiN and AuAl₂, and in an earlier test by 38 in VN."}, "notes": ["The spectrum is that of independent particles, without local fields or spin–orbit coupling. The free electrons' damping isn't calculated, but taken as 0.1 eV. The transitions between bands are smeared by 0.1 eV, and their lifetimes, which would smooth peaks and dips, are left out.", "A reflectance is a flat surface's at normal incidence, and the colour is that of its mirror reflection in daylight. They and ε are means over polarisations. The film is free-standing and has that mean ε, and the sunlight is AM1.5G. The sphere is far smaller than the wavelength, and a value for a range is a mean over photon energy.", "These are the figures of the magnetic order that is given, and can change much with that order. The plasma energy and colour can be far off if the moments are false.", "The lowest plasmon is taken as the first energy at which ε₁ rises through zero with an ε₂ under 2, or under 5 if that zero is sharp. The strongest peak of energy loss can lie far higher. Over 8 eV ε₁ often grazes zero, so the plasmon can be many eV wide, and another zero could have counted. Its energy hasn't been tested against measurement.", "The remaining notes are on the crystal's structure and ground state.", "r²SCAN can give a metal moments that are too large, or that the real one lacks, and can choose the wrong order."], "structure": {"cell": {"a": 3.273, "c": 6.424}, "sites": [["Ta", "1a", 0, 0, 0], ["Nb", "2h", 0.5, 0.5, 0.258], ["V", "1b", 0, 0, 0.5]], "relaxed_in": "r²SCAN", "starting_structure": "a calculated one from the Alexandria database"}, "values": {"unscreened_plasma_energy_of_free_electrons_eV": 5.26, "least_unscreened_plasma_energy_over_polarisations_eV": 4.53, "polarisation_of_plasmon_and_onset": "across c", "lowest_plasmon_eV": 20.32, "interband_onset_eV": null, "reflectance_percent": {"450 nm": 53, "550 nm": 58, "633 nm": 58, "650 nm": 58}, "permittivity_at_633_nm": {"ε1": -2.5, "ε2": 23}, "interband_ε2": {"0.5 eV": 122, "0.75 eV": 95, "1 eV": 43, "1.25 eV": 26, "1.5 eV": 21, "2 eV": 22, "3 eV": 17, "5 eV": 16}, "plasmonic_quality_−ε1/ε2_at_633_nm": 0.11, "colour_CIELAB": {"L*": 80, "a*": -1, "b*": 3, "C*": 4}, "sunlight_absorbed_by_an_opaque_piece_percent": 34, "daylight_through_a_10_nm_film_percent": 20, "width_of_hyperbolic_range_eV": 0.0, "absorption_of_a_small_sphere_in_water_um2_per_um3": {"400 to 700 nm": 13, "700 to 1350 nm": 4.4}, "mean_interband_ε2_from_800_to_2500_nm": 58}, "ground_state": {"method": "r²SCAN", "program": "dft", "energy_above_hull_meV_per_atom": 79, "magnetic_order": "antiferromagnetic"}, "notes_on_the_results": {"notes": ["The free electrons' plasma energy is 5.26 eV (5.6 across c and 4.5 along c). The plasmon is given for light polarised across c, where the crystal conducts best. That polarisation's ε₁ first rises through zero at 4.07 eV, but with an ε₂ of 14 that is too damped to count as a plasmon. The lowest zero that is sharp, or has little loss, is the plasmon at 20.32 eV.", "Up to 8 eV, the mean ε₂ of the transitions between bands has a local peak of 18 at 4.6 eV. For light polarised across c, the ε₂ of the transitions between bands is already over 1 at 0.3 eV, the lowest energy that is looked at, so no onset is given. A clear window, in which it stays under 1 just above the plasmon, is looked for only where the plasmon lies under 5 eV.", "The absorption of a small sphere of it in water has no strong, clear peak between 0.5 and 5 eV, but rises to 33 μm² per μm³ by 5 eV. The sphere's plasmon needs ε₁ near −3.5 and a small ε₂.", "From 3.80 eV to 4.07 eV, ε₁ is negative for one polarisation and positive for another, and that is the widest of several such stretches. But to count as hyperbolic it has to be larger in size than ε₂ in both, and no such range is 0.05 eV wide. Within that stretch it comes nearest at 3.93 eV, where ε is −1.0 + 14i across c and 0.94 + 14i along c."]}, "run_times": {"this_property": ["r²SCAN single point with independent-particle optics (8 atoms, 800 k-points, 400-point k-mesh for the optics, 137 bands, k·p interpolation between the k-points, spin-polarised): 2.2 min on 4 vCPUs (AMD EPYC)."]}}